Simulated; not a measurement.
{"step": "Ti(CH3CH(CH3)O)* → Ti(CH3CH(CH2)O)* + H*", "face": "C54-TiSi₂(131)", "about": "Part of a network of reactions for the thermal atomic layer deposition of TiSi2 on itself. The slab was cut from the crystal at rev-vdW-DF2's lattice (a = 4.805, b = 8.267, c = 8.541 Å), and is 7.5 Å thick, with its lowest 50% of atoms held and Si and Ti outermost. In rev-vdW-DF2 its surface energy is 10% above that of the lowest face that was tried, (111), at chemical potentials midway between those of the film's equilibria with its two neighbouring solids. In rev-vdW-DF2's tests of this slab with Cl, CO and an adatom, a finer k-mesh than the energies' moved an energy of adsorption by up to 0.01 eV (0.8%), a wider cell (where the site was the same) by 0.008 eV (0.5%), and more held layers by 0.01 eV (0.7%), where the percentages are of those energies' mean size. By rev-vdW-DF2's static energies this ending would take up more Si even at the film's Si-poor limit, so a lone fragment here binds to a face that would probably be partly covered. The film is taken to be this form of the crystal, though it may grow in another, or be amorphous.", "method": "Plane-wave PAW DFT in our DFT code. rev-vdW-DF2 made the structures and vibrations, from starts that learned potentials proposed, and r²SCAN+rVV10, optB88-vdW and RPBE are single points on those structures. optB88-vdW is close kin to rev-vdW-DF2, so their agreement shows little, and RPBE has no dispersion, so it binds large fragments too weakly. A star marks what is adsorbed. Each fragment is alone in its cell on a clean face, where a film that grows is crowded and rough. Energies are electronic, with no zero-point energy unless they say so. The slab is Ti24Si48, with its lowest 36 atoms held, in a cell of 1.11 nm² by 25 Å, with a dipole correction. Its k-mesh is 2×2 shifted for structures and 3×3 shifted for energies, which are extrapolated from a Gaussian smearing of 0.2 eV. Each energy had a search for lower electronic states. rev-vdW-DF2's also tested for a magnet, and the other methods have spin only where it found one. Wavenumbers are with the slab held still, so by the reduced mass the stretch of a bond to one of its atoms is too low, by up to about half where that atom is much the lighter. Reactants and products are each at their lowest found, and apart, from runs that aren't among those timed here. Atoms count as bonded within 1.22 times the sum of their covalent radii plus 0.1 Å, and hollows of different stacking aren't told apart.", "search": "The learned potential PET-MAD began 18 scans and 40 guesses with the bonds half made, and refined the lowest, which it also tried at 24 other places. Another learned potential climbed from 32 copies of the lowest tops. DFT tried 2 of the lowest paths, and a lower one may exist. Moves between sites and conformers are taken to be faster than the step. One calculator jumped between all these structures, which is the likely cause of any warning on its trajectory's energy.", "known_errors": ["Against 15 barriers of small molecules on Ru, Rh, Ir and NiAl, derived from measurements (three are those of functionals that match molecular beams, one of them RPBE), the mean absolute error was 0.41 eV (46% of the mean size) in rev-vdW-DF2, 0.50 (55%) in r²SCAN+rVV10, 0.35 (39%) in optB88-vdW and 0.16 (18%) in RPBE. On average rev-vdW-DF2 put the 7 from the gas 0.56 eV (77%) too low, the 5 splittings on the surface 0.29 eV (31%) too low and the 3 recombinations 0.28 eV (22%) too high. In rev-vdW-DF2, 29 differences between them of over 0.2 eV (0.87 on average) were 58% off, and 86% had the right sign. So rev-vdW-DF2 missed our pass mark (0.2 eV and 25%, with differences under 50% off and 85% right in sign). RPBE met it. Trends between faces are barely tested. No measured case had a halogen, a precursor or a large ligand, or was on Mo or a silicide.", "In all 26 whole reactions that were checked against tabulated enthalpies (of metal halides, carbonyls and RuO₄), all four methods put the way from the gaseous precursor to the film too far uphill, by a mean 1.6 to 1.9 eV a molecule (47% to 57% of the mean size). Their spread doesn't show this error, and how it's shared among the steps is unknown.", "A random 162 steps were searched again on PET-MAD alone, about three times as hard and from another seed. In rev-vdW-DF2 its top was over 0.1 eV lower (about 14% of a typical barrier) in 24, and that much higher in 11. Only 10 of the lower ones were converged saddles that lead to the products, and those were at most 0.5 eV lower.", "As a test of the program alone, VASP made r²SCAN+rVV10 single points on the same structures for 1099 steps of smaller fragments without spin. Its barriers differed from our DFT code's by a mean 0.004 eV (0.6% of their mean size), and by at most 0.03."], "outcome": "The top is a saddle that was converged on DFT's forces, with a negative curvature along its mode. DFT relaxations from its two sides gave the structures before and after it. Those could stop at 0.05 eV/Å, so either may be a shelf and no true minimum.", "top_above_the_reactants_eV": {"rev-vdW-DF2": 0.6, "r²SCAN+rVV10": 0.62, "optB88-vdW": 0.64, "RPBE": 0.68, "range": "0.08 eV, 13% of their mean size (0.04 eV without RPBE)"}, "reaction_energy_eV": {"rev-vdW-DF2": 0.36, "r²SCAN+rVV10": 0.29, "optB88-vdW": 0.35, "RPBE": 0.39, "range": "0.10 eV, 29% of their mean size (0.07 eV without RPBE)", "signs": "agree"}, "rates": {"about": "By transition-state theory, at kT/h over the highest in free energy of the top and the two sides, with no tunnelling, diffusion or count of equivalent paths. Where two fragments meet, a constant is per site, and is to be multiplied by both coverages. The adsorbate's atoms vibrate harmonically on a rigid slab, with imaginary modes and those under 50 cm⁻¹ raised to that, which understates the entropy of what is loosely bound.", "°C": [200, 300, 400], "forward": {"rev-vdW-DF2_zero_point_change_to_the_top_eV": -0.17, "rev-vdW-DF2_prefactor_over_the_top_at_300_°C_per_s": "1.5e+12", "log10_rate_constant_per_s": {"rev-vdW-DF2": [7.6, 8.4, 9.0], "r²SCAN+rVV10": [7.3, 8.2, 8.8], "optB88-vdW": [7.1, 8.0, 8.7], "RPBE": [6.6, 7.6, 8.3], "range": [1.0, 0.8, 0.7], "range_without_RPBE": [0.5, 0.4, 0.3]}}, "backward": {"rev-vdW-DF2_zero_point_change_to_the_top_eV": 0.01, "rev-vdW-DF2_prefactor_over_the_top_at_300_°C_per_s": "5.5e+12", "log10_rate_constant_per_s": {"rev-vdW-DF2": [10.1, 10.6, 10.9], "r²SCAN+rVV10": [9.2, 9.8, 10.3], "optB88-vdW": [9.6, 10.1, 10.5], "RPBE": [9.5, 10.1, 10.5], "range": [0.9, 0.8, 0.6], "range_without_RPBE": [0.9, 0.8, 0.6]}}}, "in_rev-vdW-DF2": {"apart": {"Ti(CH3CH(CH3)O)*": "Ti to 4 Si and 2 Ti; O to 1 Ti", "Ti(CH3CH(CH2)O)*": "Ti to 3 Si and 2 Ti; O to 1 Ti", "H*": "H to 2 Ti"}, "along_the_path": {"before": {"eV_against_the_top_on_the_structures_mesh": -0.51, "parting_C2–H5_Å": 1.12, "bonded": "Ti to 3 Si and 2 Ti; O to 1 Ti"}, "top": {"eV_against_the_top_on_the_structures_mesh": 0.0, "parting_C2–H5_Å": 1.49, "bonded": "Ti to 3 Si and 2 Ti; O to 1 Ti"}, "after": {"eV_against_the_top_on_the_structures_mesh": -0.99, "parting_C2–H5_Å": 2.83, "bonded": "Ti to 3 Si and 2 Ti; H to 1 Ti; O to 1 Ti"}}, "at_the_top": {"bonds_to_the_slab_Å": {"Ti1–Si(s)": [2.55, 2.57, 2.64], "Ti1–Ti(s)": [2.88, 2.9], "O12–Ti(s)": [1.98]}, "own_bonds_Å": {"Ti1–C2": 2.21, "Ti1–H5": 1.81, "Ti1–C6": 2.61, "C2–C6": 1.53, "C6–C8": 1.52, "Ti1–O12": 2.01, "C6–O12": 1.45}, "bader_charge_e": 0.22, "bader_charges_e": {"Ti1": 1.29, "C2": -0.26, "C6": 0.45, "C8": 0.03, "O12": -1.14}, "work_function_eV": {"clean": 4.38, "with_it": 3.75}, "d_band_centre_of_the_bonded_atoms_when_clean_eV": 0.95, "largest_move_of_a_slab_atom_Å": 0.2, "wavenumbers_cm-1": "1126i 49 88 118 151 174 198 221 254 301 356 430 492 532 696 786 830 883 939 993 1074 1098 1123 1283 1305 1348 1370 1425 1439 1621 2829 2871 2939 3012 3021 3031", "structure_Å": "Ti1 0.00 0.00 1.44; C2 0.60 -1.16 3.22; H3 0.54 -2.13 3.73; H4 0.12 -0.39 3.87; H5 -0.20 -1.69 2.08; C6 2.04 -0.76 2.87; H7 2.53 -1.60 2.33; C8 2.90 -0.34 4.05; H9 3.90 -0.05 3.70; H10 2.44 0.52 4.57; H11 3.00 -1.17 4.76; O12 1.91 0.35 1.94; Si(s) 0.96 -1.03 -0.71; Si(s) -1.80 0.22 -0.48; Si(s) -0.18 2.14 0.06; Ti(s) 2.42 0.91 0.11; Ti(s) -1.15 -2.23 0.02"}}, "run_times": ["a search for a fragment's poses with the learned potential PET-MAD (84 atoms): 1,072 s on 16 vCPUs (Intel Xeon).", "a search for a step's saddles with the learned potential PET-MAD (84 atoms): 892 s on 16 vCPUs (AMD EPYC).", "rev-vdW-DF2 search for a saddle and its ends in our DFT code, with the learned potential PET-MAD choosing the steps (84 atoms): 651 s on 16 vCPUs (Intel Xeon).", "rev-vdW-DF2 relaxation of a slab in our DFT code (72 atoms): 31 s on 16 vCPUs (AMD EPYC).", "rev-vdW-DF2 single point on a slab in our DFT code, with a search for lower electronic states, 3 runs (72 to 84 atoms): 14 to 344 s each on 16 vCPUs (AMD EPYC, Intel Xeon).", "r²SCAN+rVV10 single point on a slab in our DFT code, with a search for lower electronic states, 2 runs (72 to 84 atoms): 104 to 214 s each on 16 vCPUs (AMD EPYC, Intel Xeon).", "optB88-vdW single point on a slab in our DFT code, with a search for lower electronic states, 2 runs (72 to 84 atoms): 31 to 100 s each on 16 vCPUs (AMD EPYC, Intel Xeon).", "RPBE single point on a slab in our DFT code, with a search for lower electronic states, 2 runs (72 to 84 atoms): 38 to 40 s each on 16 vCPUs (AMD EPYC, Intel Xeon).", "searches for saddles and their ends with a learned potential, and not DFT (84 atoms): 22 s on one shared H100.", "rev-vdW-DF2 force constants of an adsorbate by finite differences in our DFT code, 2 runs (84 atoms): 522 to 1,532 s each on 16 vCPUs (AMD EPYC, Intel Xeon)."]}